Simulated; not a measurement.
{"material": "Fm-3m NiSi₂(111) on Fd-3m LiGa(111)", "family": "joints between two conductors", "design": {"substrate": "LiGa", "film": "NiSi2", "fit": 1}, "method": "One abrupt interface between two stoichiometric slabs in vacuum, at 0 K, with the film strained to the substrate. Indices are on the axes of each space group's standard setting. Each crystal was relaxed beforehand in r²SCAN+rVV10 in VASP. The learned potential PET-MAD ranked its faces and endings, and with D3 chose the arrangement, and but for magnetic metals and some other magnets set the film's thinning and inner displacements and each slab's far face, which DFT holds as they are. r²SCAN+rVV10 in our DFT code (PAW, 480 eV, dipole correction) relaxed up to 6 Å on each side of the interface, and the same atoms of each slab alone, for up to three pairs of endings. The values are those of the pair with the highest work of separation less the cost of its two cuts, which is the potential's less what the bare slabs gain in DFT.", "check_against_measurements": {"summary": "The works were compared with published values for 30 pairs. The 6 pairs of solid elements, whose values rest on estimated surface energies, were 0.27 J/m² off (root mean square), but the 24 of a metal on a carbide, nitride or boride, mostly measured as liquid drops and then raised by 28% (the median by which the solid metals' calculated surface energies exceed their liquids' measured surface tensions), were 1.3 J/m² too high on average, and their differences hardly beat predicting none (1.15 against 1.26 J/m²). The work functions of 41 faces, nearly all of elements, were 0.31 eV off, and 0.11 eV too low on average. Works between other compounds, and the distance, are unchecked. About a fifth of the library was added after this comparison: most of its magnets, ordered alloys and semimetals, every crystal of over 24 atoms, and those with Pr, Nd or a noble gas.", "properties": {"work of separation": {"bar": "missed, with an error in a change of 1.18 J/m², against a bar of 0.45 and 1.44 for predicting no change", "least_change_taken_as_resolved": "1.45 J/m²"}, "contact potential": {"bar": "missed, with an error in a change of 0.41 eV, against a bar of 0.30 and 0.82 for predicting no change", "least_change_taken_as_resolved": "0.45 eV"}}}, "warnings": ["Nothing tests how far the two crystals would react in time, or whether this interface could be grown. Other faces, endings or oxygen contents can give very different values."], "substrate": {"formula": "LiGa", "space_group": "Fd-3m", "lattice_lengths_A": [6.139, 6.139, 6.139], "face": "(111)", "cells_in_the_ending": 1, "outer_planes_before_relaxing": "Li, Ga at 0.9 Å, Ga at 1.8 Å, Li at 2.7 Å", "on_the_relaxed_bare_face": "each element's outermost atom lies at a depth of 0.0 Å for Li and 1.1 Å for Ga", "bare_work_function_eV": 3.15}, "film": {"formula": "NiSi2", "space_group": "Fm-3m", "lattice_lengths_A": [5.375, 5.375, 5.375], "face": "(111)", "cells_in_the_ending": 1, "outer_planes_before_relaxing": "Si, Ni at 0.8 Å, Si at 1.6 Å", "on_the_relaxed_bare_face": "each element's outermost atom lies at a depth of 0.0 Å for Si and 0.7 Å for Ni", "note": "The lattice lengths are the unstrained crystal's, and the bare levels the strained film's.", "bare_work_function_eV": 4.59}, "fit": "4 cells of NiSi₂(111) on 3 of LiGa(111), with [1-10] along [1-21], in 49.0 Å² and 96 atoms; the film is strained by −1.1% and −1.1% in the plane and +0.9% along its normal", "values": {"work_of_separation_J_per_m2": 1.44, "shortest_distance_across_A": 2.5, "contact_potential_eV": 1.43}, "standard_errors": {}, "definitions": {"work_of_separation_J_per_m2": "The energy to part the interface into two relaxed slabs, with the film still strained.", "shortest_distance_across_A": "The shortest distance between an atom of the substrate and one of the film.", "contact_potential_eV": "The film's work function less the substrate's, on the bare faces that join."}, "search": ["the learned potential PET-MAD, with D3's dispersion, relaxed 32 placings, and has a work of separation of 1.70 J/m² for this one", "LiGa ends, before relaxing and in one cell of its face, in Li, Ga at 0.9 Å, Ga at 1.8 Å, Li at 2.7 Å", "NiSi₂ ends, before relaxing and in one cell of its face, in Si, Ni at 0.8 Å, Si at 1.6 Å"], "other_endings": [], "bonding": "shortest distance across 2.50 Å (Si–Li, the film's atom first); contacts within 1.17 times their covalent radii and 0.7 Å of both atoms' shortest: Si–Li 12.3 per nm² at 2.50–2.62 Å, Ni–Li 6.1 per nm² at 2.57–2.58 Å, Si–Ga 6.1 per nm² at 2.61 Å", "structure": {"cell_A": [[0.0, 7.519, 0.0], [-6.512, -3.759, 0.0], [0.0, 0.0, 40.32]], "symbols": "Li Ga Ga Li Li Ga Ga Li Li Ga Ga Li Li Ga Ga Li Li Ga Ga Li Li Ga Ga Li Li Ga Ga Li Li Ga Ga Li Li Ga Ga Li Li Ga Ga Li Li Ga Ga Li Li Ga Ga Li Si Ni Si Si Ni Si Si Ni Si Si Ni Si Si Ni Si Si Ni Si Si Ni Si Si Ni Si Si Ni Si Si Ni Si Si Ni Si Si Ni Si Si Ni Si Si Ni Si Si Ni Si Si Ni Si", "substrate_atoms": 48, "positions_from_the_learned_potential_A": [[-4.34, 0.0, 7.17], [-2.17, 1.25, 8.21], [-4.34, 2.5, 8.92], [-4.34, -0.0, 9.9], [-2.18, 1.25, 10.85], [-4.34, 2.5, 11.73], [-4.34, -0.0, 12.62], [-2.17, 1.25, 13.5], [-4.34, 2.51, 14.39], [-4.34, -0.0, 15.28], [-2.17, 1.25, 16.12], [-4.3, 2.53, 17.07], [-4.38, 0.01, 18.03], [-2.17, 1.25, 18.71], [-4.03, 2.62, 19.69], [-1.72, 4.11, 20.73], [-0.0, 0.0, 7.17], [-4.34, 5.01, 8.21], [-6.51, -1.26, 8.92], [-0.0, 7.52, 9.9], [-4.35, 5.01, 10.85], [-0.0, 2.5, 11.73], [0.0, 0.0, 12.62], [-4.34, -2.51, 13.5], [-0.0, 2.51, 14.39], [0.0, 0.0, 15.28], [-4.34, -2.5, 16.15], [-0.0, 2.46, 17.08], [-6.49, 3.72, 18.02], [-4.34, 5.01, 18.81], [-0.04, 2.19, 19.7], [-4.9, 0.21, 20.73], [-2.17, 3.76, 7.17], [-0.0, 5.01, 8.21], [-2.17, 6.26, 8.92], [-2.17, 3.76, 9.9], [-0.0, 5.01, 10.85], [-2.17, 6.26, 11.73], [-2.17, 3.76, 12.62], [0.0, 5.01, 13.5], [-2.17, 6.27, 14.39], [-2.17, 3.76, 15.28], [-0.0, 5.01, 16.23], [-2.22, -1.22, 17.08], [-2.14, 3.79, 18.02], [-0.0, 5.01, 18.97], [-2.42, -1.06, 19.7], [-6.39, 3.19, 20.72], [-1.09, 3.14, 33.15], [-2.18, 1.26, 32.38], [-0.01, 1.26, 31.64], [-2.18, 1.26, 30.09], [-0.01, 1.26, 29.27], [-1.09, 3.14, 28.5], [-0.01, 1.25, 26.95], [-1.08, 3.13, 26.19], [-2.18, 1.26, 25.38], [-1.02, 3.09, 23.83], [-2.19, 1.26, 23.12], [-0.01, 1.49, 22.18], [-1.09, -0.62, 33.15], [-2.18, 5.02, 32.38], [-0.01, 5.02, 31.64], [-2.18, 5.02, 30.09], [-0.01, 5.02, 29.27], [-1.09, -0.62, 28.5], [-0.01, 5.02, 26.95], [-1.12, -0.63, 26.19], [-2.2, 4.99, 25.39], [-1.19, -0.66, 23.83], [-2.21, 4.86, 23.13], [-0.01, 5.02, 22.46], [-4.35, 1.26, 33.15], [-5.44, -0.62, 32.38], [-3.26, -0.62, 31.64], [-5.44, -0.62, 30.09], [-3.27, -0.62, 29.27], [-4.35, 1.26, 28.5], [-3.28, -0.62, 26.95], [-4.36, 1.28, 26.19], [-5.41, -0.62, 25.39], [-4.35, 1.36, 23.83], [-5.29, -0.56, 23.13], [-3.07, -0.74, 22.18], [-4.35, -2.5, 33.15], [-5.44, 3.14, 32.38], [-3.26, 3.14, 31.64], [-5.44, 3.14, 30.09], [-3.27, 3.14, 29.27], [-4.35, -2.5, 28.5], [-3.26, 3.14, 26.95], [-4.36, -2.5, 26.2], [-5.46, 3.16, 25.39], [-4.35, -2.5, 23.78], [-5.57, 3.24, 23.13], [-3.48, 3.03, 22.17]], "relaxed_positions_A": [[-4.34, 0.0, 7.17], [-2.17, 1.25, 8.21], [-4.34, 2.5, 8.92], [-4.34, -0.0, 9.9], [-2.18, 1.25, 10.85], [-4.34, 2.5, 11.73], [-4.34, 0.0, 12.62], [-2.17, 1.25, 13.5], [-4.34, 2.51, 14.39], [-4.34, 0.0, 15.28], [-2.17, 1.25, 16.12], [-4.29, 2.52, 17.08], [-4.38, 0.01, 18.03], [-2.17, 1.25, 18.71], [-4.04, 2.62, 19.74], [-1.76, 4.13, 20.72], [-0.0, 0.0, 7.17], [-4.34, 5.01, 8.21], [-6.51, -1.26, 8.92], [-0.0, 7.52, 9.9], [-4.35, 5.01, 10.85], [-0.0, 2.5, 11.73], [0.0, 0.0, 12.62], [-4.34, -2.51, 13.5], [0.0, 2.51, 14.39], [0.0, 0.0, 15.28], [-4.34, -2.51, 16.17], [-0.01, 2.46, 17.08], [-6.5, 3.73, 18.03], [-4.34, 5.01, 18.84], [-0.05, 2.19, 19.74], [-4.88, 0.17, 20.72], [-2.17, 3.76, 7.17], [-0.0, 5.01, 8.21], [-2.17, 6.26, 8.92], [-2.17, 3.76, 9.9], [-0.0, 5.01, 10.85], [-2.17, 6.26, 11.73], [-2.17, 3.76, 12.62], [0.0, 5.01, 13.5], [-2.17, 6.27, 14.39], [-2.17, 3.76, 15.28], [0.0, 5.01, 16.25], [-2.21, -1.22, 17.09], [-2.15, 3.79, 18.03], [-0.0, 5.02, 18.99], [-2.42, -1.05, 19.75], [-6.38, 3.22, 20.71], [-1.11, 3.13, 33.18], [-2.19, 1.24, 32.41], [-0.02, 1.24, 31.67], [-2.19, 1.25, 30.12], [-0.02, 1.24, 29.3], [-1.11, 3.12, 28.53], [-0.01, 1.23, 26.98], [-1.07, 3.12, 26.22], [-2.19, 1.25, 25.4], [-1.02, 3.1, 23.84], [-2.18, 1.27, 23.16], [-0.02, 1.45, 22.24], [-1.11, -0.63, 33.18], [-2.19, 5.0, 32.41], [-0.02, 5.0, 31.67], [-2.19, 5.01, 30.12], [-0.02, 5.0, 29.3], [-1.11, -0.64, 28.53], [-0.02, 5.02, 26.98], [-1.13, -0.65, 26.22], [-2.19, 4.97, 25.4], [-1.17, -0.65, 23.84], [-2.2, 4.88, 23.15], [-0.01, 5.02, 22.44], [-4.36, 1.25, 33.18], [-5.45, -0.64, 32.41], [-3.28, -0.64, 31.67], [-5.45, -0.63, 30.12], [-3.28, -0.63, 29.3], [-4.36, 1.24, 28.53], [-3.29, -0.61, 26.98], [-4.36, 1.29, 26.22], [-5.4, -0.62, 25.4], [-4.34, 1.35, 23.84], [-5.3, -0.56, 23.15], [-3.1, -0.7, 22.24], [-4.36, -2.51, 33.18], [-5.45, 3.12, 32.41], [-3.28, 3.12, 31.67], [-5.45, 3.13, 30.12], [-3.28, 3.12, 29.3], [-4.36, -2.51, 28.53], [-3.25, 3.15, 26.98], [-4.36, -2.51, 26.22], [-5.47, 3.16, 25.4], [-4.35, -2.5, 23.79], [-5.55, 3.23, 23.14], [-3.43, 3.04, 22.24]], "largest_force_eV_per_A": 0.013}, "run_times": ["structure search with the learned potential PET-MAD and D3 (96 atoms): 137 s on 16 vCPUs (AMD EPYC).", "r²SCAN+rVV10 relaxation of a slab in our DFT code, 3 runs (48 to 96 atoms): 104 to 325 s each on 16 vCPUs (Intel Xeon).", "r²SCAN+rVV10 single point of a slab in our DFT code, 3 runs (48 to 96 atoms): 60 to 311 s each on 16 vCPUs (Intel Xeon)."]}